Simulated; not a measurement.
{"formula": "GeAs4Te7", "space_group": "P-3m1", "property": "quasiparticle band gap", "method": {"name": "G₀W₀ from r²SCAN, without phonons or spin–orbit coupling, but for the values that name the coupling", "program": "dft", "known_error": "In our tests on 16 semiconductors with heavy atoms, none an oxide, G₀W₀ from r²SCAN missed the measured band gap by 0.2 eV on average without spin–orbit coupling, and by 0.13 with it."}, "notes": ["For the gap with spin–orbit coupling, each band edge is moved as the coupling moves it in r²SCAN.", "The DFT code gives the quasiparticle levels, and our own scripts extrapolate them in plane waves and k-points and interpolate them onto a denser mesh of k-points.", "Coordinates of k are in the reciprocal axes of the conventional cell.", "The remaining notes are on the crystal's structure and ground state.", "The ground state's two gaps alone don't show whether spin–orbit coupling has inverted the bands."], "structure": {"cell": {"a": 4.076, "c": 23.176}, "sites": [["Ge", "1a", 0, 0, 0], ["As", "2d", "1/3", "2/3", 0.1556], ["As", "2d", "1/3", "2/3", 0.421], ["Te", "1b", 0, 0, 0.5], ["Te", "2c", 0, 0, 0.223], ["Te", "2d", "1/3", "2/3", 0.6472], ["Te", "2d", "1/3", "2/3", 0.9247]], "relaxed_in": "r²SCAN+rVV10", "starting_structure": "a calculated one from the Materials Project"}, "values": {"band_gap_eV": 0.47, "gap_type": "indirect", "valence_top_at": "near k = (0, 0.14, 0.36)", "conduction_bottom_at": "near k = (0.07, 0, 0.26)", "least_direct_gap_eV": 0.56, "least_direct_gap_at": "near k = (0.05, 0.08, 0.13)", "numerical_error_eV": 0.06, "quasiparticle_weight_at_valence_top": 0.76, "quasiparticle_weight_at_conduction_bottom": 0.76, "gap_between_the_same_states_in_r²SCAN_eV": 0.33, "gap_between_the_same_states_with_bare_exchange_eV": 3.0, "band_gap_with_spin_orbit_eV": 0.32, "conduction_bottom_with_spin_orbit_at": "A", "least_direct_gap_with_spin_orbit_eV": 0.41}, "ground_state": {"method": "r²SCAN+rVV10", "program": "dft", "energy_above_hull_meV_per_atom": 21, "band_gap_eV": 0.32, "band_gap_with_spin_orbit_eV": 0.13, "magnetic_order": "none"}, "notes_on_the_results": {"notes": ["G₀W₀ starts from r²SCAN without rVV10, whose gap on this structure is 0.33 eV.", "At their nearest, the two edges' k-points lie 0.15 Å⁻¹ apart.", "On 200 k-points, with the screening and the empty bands cut off at 100 eV, G₀W₀'s gap is an unconverged 0.42 eV. Extrapolating the mesh, from 25 and 200 points, changes that by 0.00 eV. Extrapolating the basis, by runs with harder PAW files and cutoffs of up to 260 eV on a coarser mesh, and by a remainder that is fitted to higher cutoffs in small cells, changes it by +0.05 eV. An edge lies between the mesh's points, where the correction is interpolated. The numerical error is about ±0.06 eV, mostly from the basis.", "With the coupling, r²SCAN's least direct gap is 0.23 eV. Its bands are taken not to be inverted, since the states on the gap's two sides don't exchange their weights on the elements."]}, "run_times": {"this_property": ["G₀W₀@r²SCAN quasiparticle energies with their ground state, 3 runs (12 atoms): from 18 s (25 k-points, 850 bands, 100 eV screening cutoff) to 6.7 min (200 k-points, 850 bands, 100 eV screening cutoff) on 16 vCPUs, summing to 8.5 min.", "G₀W₀@r²SCAN quasiparticle energies with their ground state, 3 runs (12 atoms, 4 k-points): from 26 s (850 bands, 100 eV screening cutoff) to 1.9 min (1,698 bands, 165 eV screening cutoff) on 4 vCPUs (AMD EPYC), summing to 3.2 min.", "r²SCAN+rVV10 single point with band energies, 3 runs (12 atoms, 144 k-points): from 16 s (bands at 9 k-points) to 26 s (bands at 20 k-points) on 4 vCPUs, summing to 62 s.", "r²SCAN single point, 2 runs (12 atoms): 7 s (36 k-points) and 11 s (144 k-points) on 4 vCPUs (AMD EPYC).", "r²SCAN single point with band energies, 4 runs (12 atoms, 144 k-points): from 9 s (bands at 85 k-points) to 16 s (bands at 107 k-points) on 16 vCPUs (AMD EPYC), summing to 51 s.", "r²SCAN single point with band energies, 3 runs (12 atoms): from 12 s (144 k-points, bands at 29 k-points) to 23 s (98 k-points, bands at 9 k-points) on 4 vCPUs (AMD EPYC), summing to 47 s.", "r²SCAN+SOC single point with band energies, 2 runs (12 atoms, 98 k-points): 19 s (with a search for the band edges over many further k-points) and 19 s (bands at 9 k-points) on 16 vCPUs (AMD EPYC).", "Together these used 3.0 vCPU-hours."]}}